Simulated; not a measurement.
{"formula": "CuV2S4", "space_group": "Fd-3m", "property": "sound speeds, the Debye temperature, and rough estimates of the thermal conductivity", "method": {"name": "Christoffel's equation for sound, starting from the crystal as relaxed in SCAN", "program": "VASP 6.6.1", "in_general": "The elastic constants, from strained cells in the ground state's own method, give the speeds and the Debye temperature. Cahill's model gives the conductivity of a glass, and Slack's formula a rough one for the crystal, with no scattering calculated and the anharmonicity guessed from Poisson's ratio. In our test on 51 measured crystals, with r²SCAN's elastic constants, Slack's was typically off by a factor of 2.6, either way. The ground state's own program gives the stresses. Our own scripts fit the elastic constants to them, and apply the published formulas.", "caveats": ["The ground state's runs didn't search the filling of the open d or f shell, so a state of lower energy, perhaps with a gap, may have been missed."]}, "caution": "Some of these results are doubtful; see the notes after them.", "values": {"longitudinal_sound_speed_of_a_polycrystal_in_km/s": null, "shear_sound_speed_of_a_polycrystal_in_km/s": null, "Debye_mean_of_the_sound_speeds_in_km/s": null, "highest_sound_speed_in_any_direction_in_km/s": null, "lowest_sound_speed_in_any_direction_in_km/s": null, "acoustic_impedance_of_a_polycrystal_in_MRayl": null, "Debye_temperature_from_the_elastic_constants_in_K": null, "least_lattice_thermal_conductivity_at_300_K_by_Cahill's_model_in_W/(m_K)": null, "lattice_thermal_conductivity_at_300_K_by_Slack's_formula_in_W/(m_K)": null}, "structure": {"origin_choice": 2, "cell": {"a": 9.839}, "sites": [["Cu", "8a", 0.125, 0.125, 0.125], ["V", "16d", 0.5, 0.5, 0.5], ["S", "32e", 0.2557, 0.2557, 0.2557]], "relaxed_in": "SCAN", "starting_structure": "a calculated one from the Materials Project"}, "notes_on_the_results": {"notes": ["Sound, from the elastic constants by VASP's SCAN: not settled. A strained cell lies 2.4 meV per atom lower than it would if its stress were linear in the strain, so the stresses give no reliable elastic constants. That can happen where a strain lets an open shell's orbitals or spins settle into another state, or where the crystal is near an instability."]}, "run_times": {"this_calculation": ["The learned potential PET-OMat, finite-difference Hessian to precondition DFT's relaxation, 3 runs (14 atoms): 9 to 10 s each on 4 vCPUs (AMD EPYC), summing to 29 s.", "VASP, SCAN relaxation in a fixed cell for the elastic constants, 2 runs (14 atoms, 9×9×9 k-mesh, spin-polarised): 66 min (3 steps) and 3.4 h (4 steps) on 32 vCPUs.", "VASP, SCAN relaxation in a fixed cell for the elastic constants (14 atoms, 9×9×9 k-mesh, spin-polarised, 2 steps): 15 min on 16 vCPUs (Intel Xeon).", "Together these used 149 vCPU-hours."]}}